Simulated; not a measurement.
{"formula": "Ag2WO4", "space_group": "Fd-3m", "property": "the gap in a hybrid made for molecules, with unscreened exchange at long range", "method": {"name": "a long-range corrected hybrid, starting from the crystal as relaxed in r²SCAN", "program": "dft", "settings": {"hybrid": "CAM-B3LYP"}, "run_in": "CAM-B3LYP", "as_run": ["The DFT code calculated the crystal as relaxed in r²SCAN, with no atom moved, in CAM-B3LYP, which has 19% exact exchange at short range and 65% at long range, with parameters fitted to molecules."], "in_general": "CAM-B3LYP (Yanai et al., 2004) and LC-ωPBE (Vydrov and Scuseria, 2006) lack a crystal's screening. Spin–orbit coupling and zero-point motion are left out. Allowing for those, in our tests CAM-B3LYP's gaps were 1 to 3 eV too wide in semiconductors and main-group oxides, and LC-ωPBE's 4 to 5, reaching 5 and 7 with partly filled d shells. CAM-B3LYP was within about 1 eV in alkali halides and alkaline-earth fluorides. The DFT code gives the levels and the moments. Our own scripts find the band edges, taking levels between the k-mesh's points from a like hybrid of shorter range."}, "notes": ["The DFT code calculated the crystal as relaxed in r²SCAN, with no atom moved, in CAM-B3LYP, which has 19% exact exchange at short range and 65% at long range, with parameters fitted to molecules."], "values": {"band_gap_by_CAM-B3LYP_in_eV": 6.48}, "structure": {"origin_choice": 2, "cell": {"a": 9.345}, "sites": [["Ag", "16c", 0, 0, 0], ["W", "8b", 0.375, 0.375, 0.375], ["O", "32e", 0.2646, 0.2646, 0.2646]], "relaxed_in": "r²SCAN", "starting_structure": "a calculated one from the Open Quantum Materials Database"}, "notes_on_the_results": {"notes": ["Band gap (CAM-B3LYP): 6.48 eV, direct, at Γ. r²SCAN's own gap is 2.11 eV, and direct."]}, "run_times": {"this_calculation": ["CAM-B3LYP single point (14 atoms, 4×4×4 k-mesh): 31 s on 16 vCPUs (AMD EPYC)."]}}